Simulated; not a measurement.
{"formula": "Na3ScF6", "space_group": "P2_1/c", "property": "point defect", "of": {"defect": "Zn on Sc's site"}, "method": {"name": "r²SCAN supercell at one k-point, searched from several starting structures in PBEsol, corrected for its size, and set against HSE06's band edges", "program": "VASP 6.6.1, with our DFT code for the band edges and the permittivity, and pydefect 0.10.1 for the correction", "known_error": "Twenty-four acceptors' levels were 0.26 eV from measured ones on average, and mostly too deep; formation energies were 0.5 eV off for Schottky and Frenkel pairs, nearly all in halides, and a like calculation of neutral oxygen vacancies was 0.8 eV off."}, "notes": ["Charges from +1 to −1 were calculated, in a supercell of 80 atoms whose images lie 11.1 Å apart. There, at one mean-value k-point, away from Γ, VASP relaxed ten defect structures with PBEsol, and then, with r²SCAN, the best at each charge that the defect held. A relaxation stops, often at its first step in the second functional, once it is predicted to gain under 4 meV more in the first or 8 meV in the second, and that gain is counted. One that runs out of steps may have up to 50 meV left. The size correction (after Kumagai and Oba) uses a static permittivity of 7 to 67 by axis.", "No charge more negative than −1 was calculated, so any level at which this Zn takes electrons into its own s shell is missing. Only the nearest neighbours are listed, so longer bonds may be left out.", "The remaining notes are on the crystal's structure and ground state.", "The gap of a halide in r²SCAN is typically 25 to 35% too narrow, by our tests."], "caution": "Some of these results are doubtful; see the notes after them.", "structure": {"cell": {"a": 5.536, "b": 5.792, "c": 9.666, "beta": 123.73}, "sites": [["Na", "2a", 0, 0, 0], ["Na", "4e", 0.221, 0.0596, 0.7399], ["Sc", "2d", 0.5, 0, 0.5], ["F", "4e", 0.1474, 0.1792, 0.4455], ["F", "4e", 0.2483, 0.7137, 0.4198], ["F", "4e", 0.3966, 0.0682, 0.2681]], "relaxed_in": "r²SCAN", "starting_structure": "a measured one from the Crystallography Open Database"}, "values": {"stable_charges": null, "transition_levels": null, "formation_energy_with_fermi_level_at_valence_band_top_eV": null, "formation_energy_with_fermi_level_in_mid_gap_eV": null}, "ground_state": {"method": "r²SCAN", "program": "our DFT code", "energy_above_hull_meV_per_atom": 0, "magnetic_order": "none"}, "notes_on_the_results": {"notes": ["The band edges are HSE06's, by our DFT code, 9.3 eV apart. Aligned by the mean electrostatic potential, HSE06's valence-band top lies 1.05 eV below r²SCAN's, and its conduction-band bottom 0.29 eV above r²SCAN's, whose gap is 7.99 eV with the supercell's settings. Unless it is said below, a deep level stays put while those edges move, so its depth changes by that edge's shift.", "The defect's levels aren't settled, since at a charge of +1 a run didn't finish or didn't settle.", "The study goes on without counting those runs of the defect, so none of the numbers below is settled. As the Fermi level rises through the gap, the defect's charge goes from 0 to −1. (0/−1) lies 4.18 eV above the valence-band top and 5.15 eV below the conduction-band bottom: its hole traps itself on a single Zn (one with 6 F neighbours). That comes from the closed shell's own orbital, counted from the band edge, which avoids the self-interaction that spreads such a carrier. This level moves with that edge, so HSE06's shift is no part of its depth. A missing state could only deepen the acceptor level.", "At a charge of −1, it has 6 F at 2.02 to 2.05 Å, where Sc had 6 F at 2.02 Å. At a charge of 0 the defect has the trapped hole. 62% of its orbital is on one Zn, with 38% in all on four F nearby. The Zn's 6 bonds to F, of 2.02 to 2.05 Å, shorten by between 0.02 and 0.16 Å.", "Formation energy, not settled: −1.06 eV with the Fermi level in mid-gap (−0.57 eV at the valence-band top and −5.72 eV at the conduction-band bottom), under the conditions of growth that favour the defect most, with chemical potentials, counted from the elements at 0 K, of −5.80 eV for Zn and −14.21 eV for Sc, in equilibrium with F₂ gas at 1000 K and 1 bar, solid NaF from the Materials Project and solid Na₂ZnF₄ (structure by analogy). Where the energy is below zero, the defect would form until it had moved the Fermi level.", "At a charge of 0 the defect can capture an electron from the conduction-band bottom, which frees 5.15 eV. Its luminescence isn't settled, since its levels aren't, so these numbers are only for information. The atoms then move, by 2.7 amu^½ Å in mass-weighted distance, and give 1.97 eV to phonons, so the emission peaks at 3.18 eV. Of that relaxation, 0.77 eV is the correction for the cell's size, mostly for the ions' polarisation beyond it. The motion and its forces are only those within the cell. By the forces that set off that motion, the phonons' mean energy is 60 meV, and so the Huang–Rhys factor is 33. That makes the band 0.81 eV wide at half its height in the cold, and 0.89 eV at 300 K. The two states' parabolas cross 1.3 eV up, which is the classical barrier to capture without light. Any error in HSE06's gap passes into these energies.", "At a charge of +1 at least one starting structure didn't settle, or rearranged the whole cell, and is left out."]}, "run_times": {"this_property": ["Our DFT code, r²SCAN single point (20 atoms, 36 k-points): 8 s on 4 vCPUs (AMD EPYC).", "Our DFT code, HSE06 single point with band energies (20 atoms, 24 k-points, bands at 8 k-points): 95 s on 16 vCPUs (AMD EPYC).", "Our DFT code, r²SCAN single point with band energies (20 atoms, 72 k-points, bands at 4 k-points): 17 s on 4 vCPUs (AMD EPYC).", "Our DFT code, r²SCAN DFPT Γ-point phonons, permittivity and Born charges with their ground state (20 atoms, 36 k-points, further k-points of its own for the field's response): 33 s on 16 vCPUs (AMD EPYC).", "pydefect, finite-size charge corrections, 15 runs: 2 to 4 s each on 4 vCPUs, summing to 42 s.", "Its runs, timed or not, include those on the perfect crystal, and any on an element, but not those behind its hull of competing phases."]}}